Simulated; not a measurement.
{"formula": "KB3N2H12", "space_group": "Cmcm", "property": "Bader charges", "method": {"name": "r²SCAN, with Bader's analysis of the density", "program": "our DFT code", "known_error": "In our tests on over 100 crystals, our DFT code's and VASP's mean charges of an element differed by 0.01 e in the median, and by about 0.3 e at most, in perchlorates, where our DFT code's match a calculation with all the electrons."}, "notes": ["Sites are numbered by element in the order of the structure's list, and are given only where an element's atoms differ by 0.05 e or more.", "A Bader charge is not an oxidation state: in a salt it's usually smaller, and in an alloy it also counts how the atoms share the space.", "Our own script averages the atoms' charges, and gives any maximum of the density on a bond between two like atoms of a non-metal or metalloid to those atoms.", "The remaining notes are on the crystal's structure and ground state.", "The gap in r²SCAN is typically 20 to 30% too narrow, by our tests."], "caution": "The crystal's structure or ground state is in some doubt; see the notes after the results.", "structure": {"cell": {"a": 5.132, "b": 7.313, "c": 19.092}, "sites": [["K", "4a", 0, 0, 0], ["B", "4c", 0, 0.273, 0.25], ["B", "8f", 0, 0.2678, 0.1132], ["N", "8f", 0, 0.3925, 0.1811], ["H", "8f", 0, 0.1068, 0.1303], ["H", "8g", 0.1967, 0.1813, 0.25], ["H", "16h", 0.157, 0.4777, 0.1804], ["H", "16h", 0.195, 0.2956, 0.0779]], "relaxed_in": "r²SCAN", "starting_structure": "a measured one from the Crystallography Open Database"}, "values": {"mean_charges_e": {"K": 0.86, "B": 1.98, "N": -1.56, "H": -0.31}, "charges_of_unlike_sites_e": {"B1": 2.07, "B2": 1.94, "H1": -0.65, "H2": -0.66, "H3": 0.41, "H4": -0.67}, "mean_basin_volumes_Å3": {"K": 21.4, "B": 2.9, "N": 13.9, "H": 9.0}}, "ground_state": {"method": "r²SCAN", "program": "our DFT code", "energy_above_hull_meV_per_atom": 67, "magnetic_order": "none"}, "notes_on_the_results": {"notes": ["The basins leave out 7% of the cell, where the density is under 0.001 electrons per bohr³.", "The remaining notes are on the crystal's structure and ground state.", "Its volume ends 7% larger and its cell's a ends 9% longer than in the measured structure from which it began, which is beyond the usual error."]}, "run_times": {"this_property": ["Our DFT code, r²SCAN single point with Bader charges (36 atoms, 144 k-points): 16 s on 16 vCPUs (AMD EPYC)."]}}